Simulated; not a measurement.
{"formula": "CoAlIrO6", "space_group": "P-31c", "property": "relaxed structure and formation energy", "method": {"name": "r²SCAN+U (U = 2.3 eV on Co)", "program": "our DFT code", "known_error": "On oxides and halides with a U in our tests, it missed measured formation enthalpies by 0.03 eV per atom and volumes by 1% on average. Its competing phases and elements may have used any of our builds. Put on one zero, their energies agreed within 0.13 meV per atom in nine of ten, but about one magnetic run in fifty ended in another state."}, "notes": ["A learned potential took the relaxation's first steps, and DFT finished it. No distortion of lower symmetry was looked for, except any that an order of spins or orbitals brings, so the crystal may be unstable against one.", "The values with spin–orbit coupling rest on a further run, with no atom moved and the spins started along c. All the others leave it out. In our tests on six compounds, our DFT code and VASP differed by 0.01 eV per atom on average in the coupling's effect on the formation energy.", "The hull is built from a list of measured and predicted phases of these elements, in the same method. Most of those were relaxed by a learned potential and then loosely by DFT, which in a few left the potential's cell as it was.", "The energies of the metals with a U, and of O₂, F₂ and Cl₂, each have a shift that is fitted to measured formation enthalpies.", "The formation energy is relative to Co's fitted energy, fcc Al, fcc Ir and O₂'s fitted energy.", "Our list of phases has no other structure of this formula, so none was compared.", "A non-collinear magnetic order, of which none was calculated, may be lower.", "The magnetic orders were compared without spin–orbit coupling, which is strong on Ir, and can change which is lowest.", "r²SCAN+U can choose the wrong magnetic order, or give one to a crystal that really has none."], "caution": "Some of these results are doubtful; see the notes after them.", "structure": {"cell": {"a": 4.917, "c": 8.583}, "sites": [["Co", "2b", 0, 0, 0], ["Al", "2c", "1/3", "2/3", 0.25], ["Ir", "2d", "2/3", "1/3", 0.25], ["O", "12i", 0.0042, 0.3519, 0.1318]], "relaxed_in": "r²SCAN+U (U = 2.3 eV on Co)", "before_relaxation": {"source": "a calculated one from the Alexandria database", "space_group": "P-31c", "cell": {"a": 4.974, "c": 8.641}, "sites": [["Co", "2b", 0, 0, 0], ["Al", "2c", "1/3", "2/3", 0.25], ["Ir", "2d", "2/3", "1/3", 0.25], ["O", "12i", 0.0055, 0.352, 0.1315]]}}, "values": {"formation_energy_eV_per_atom": -1.536, "energy_above_hull_meV_per_atom": 122, "band_gap_eV": 0.0, "states_at_fermi_level_per_eV_per_atom": 0.14, "unenhanced_sommerfeld_coefficient_mJ_per_K2_per_mol_of_atoms": 0.33, "density_g_per_cm3": 6.91, "volume_Å3_per_atom": 9.98, "magnetic_order": "antiferromagnetic", "kind_of_order_is_decided_in_this_method": true, "net_moment_μB_per_formula_unit": 0.0, "formation_energy_with_spin_orbit_eV_per_atom": -1.547, "band_gap_with_spin_orbit_eV": 0.0, "states_at_fermi_level_with_spin_orbit_per_eV_per_atom": 0.19, "dimensions_of_bonding": 3, "is_polar": false, "nearest_neighbours_Å": {"Al–O": 1.88, "Ir–O": 1.91, "Co–O": 2.06}, "neighbours": {"Co": "6 O at 2.06 Å [CoO₆ octahedron]", "Al": "6 O at 1.88 Å [AlO₆ octahedron, angles 84 to 94°]", "Ir": "6 O at 1.91 Å [IrO₆ octahedron, angles 82 to 94°]", "O": "1 Al at 1.88 Å, 1 Ir at 1.91 Å and 1 Co at 2.06 Å"}, "shortest_distances_of_other_pairs_Å": {"Al–Ir": 2.84, "Co–Al": 3.56, "Co–Ir": 3.56}, "lowest_mixture_of_other_formulas": [{"formula": "AlIrO4", "space_group": "I4_1md", "share_of_atoms": 0.667, "formation_energy_eV_per_atom": -1.977, "structure_is_from": "Alexandria"}, {"formula": "Co3O4", "space_group": "Fd-3m", "share_of_atoms": 0.259, "formation_energy_eV_per_atom": -1.309, "structure_is_from": "the Materials Project"}, {"formula": "O2", "share_of_atoms": 0.074}], "energy_above_that_mixture_meV_per_atom": 122}, "notes_on_the_results": {"notes": ["The states at the Fermi level are averaged over about 0.1 eV. Its bands overlap so little that this average may be what gives it most of them, so they and the Sommerfeld coefficient are only rough.", "Through its 6 O, Co shares corners with 6 Al and 6 Ir. Through its 6 O, Al shares edges with 3 Ir, and corners with 6 Co. Through its 6 O, Ir shares edges with 3 Al, and corners with 6 Co.", "In its magnetic order, a distortion strains the crystal by up to 0.5% and shifts atoms by up to 0.01 Å, which is averaged out in the structure that is given.", "Occupations of the d shells' natural orbitals, out of 1 for each spin, with U = 2.3 eV on Co: Co, majority 1.00, 0.99 × 2, 0.97, 0.96 and minority 0.97, 0.84, 0.15, 0.14, 0.07.", "The electrons with a U may settle in several states, and this is the lowest that a search found in this cell.", "It has no gap, as the valence and conduction bands overlap, by at least 0.13 eV.", "With spin–orbit coupling it has no gap, as the valence and conduction bands overlap by at least 0.08 eV. Without it there is none, as they overlap by at least 0.13 eV. The two overlaps come from different k-points, so a change in them needn't all be the coupling's.", "The crystal comes out as a metal with its U, which suits insulators: a U favours moments, and an order of charges or orbitals that would open a gap can be missed."]}, "run_times": {"relaxation_and_ground_state": ["The learned potential PET-OMat, first guess at the structure, which DFT may not use (18 atoms): 8 s on 4 vCPUs (Intel Xeon).", "Our DFT code, r²SCAN+U single point, 2 runs (18 atoms, spin-polarised): 2.1 min (75 k-points) and 3.9 min (196 k-points, light settings) on 4 vCPUs (AMD EPYC).", "Our DFT code, r²SCAN+U search for the lowest filling of the orbitals, 2 runs (spin-polarised, light settings): 39 s (36 atoms, 12 k-points) and 46 s (18 atoms, 18 k-points) on 4 vCPUs (AMD EPYC).", "Our DFT code, r²SCAN+U single point, 7 runs (18 atoms): from 13 s (75 k-points, spin-polarised) to 20 s (192 k-points, spin-polarised, light settings) on 4 vCPUs (AMD EPYC), summing to 1.8 min.", "Our DFT code, r²SCAN+U single point, 11 runs (spin-polarised): from 11 s (18 atoms, 196 k-points, light settings) to 36 s (36 atoms, 96 k-points, light settings) on 16 vCPUs (AMD EPYC), summing to 4.0 min.", "Our DFT code, r²SCAN+U relaxation, 4 runs: from 15 s (18 atoms, 320 k-points, 7 steps) to 61 s (36 atoms, 108 k-points, spin-polarised, 6 steps) on 16 vCPUs (AMD EPYC), summing to 2.1 min.", "Our DFT code, r²SCAN+U relaxation, 2 runs (36 atoms, 108 k-points, spin-polarised): 71 s (5 steps) and 86 s (6 steps) on 16 vCPUs (AMD EPYC).", "Our DFT code, r²SCAN+U single point, 4 runs (36 atoms, spin-polarised): from 23 s (96 k-points, light settings) to 58 s (224 k-points) on 16 vCPUs (AMD EPYC), summing to 2.9 min.", "Our DFT code, r²SCAN+U single point, 2 runs (36 atoms, 16 k-points, spin-polarised, light settings): 19 to 20 s each on 4 vCPUs (AMD EPYC).", "Our DFT code, r²SCAN+U single point with band energies, 3 runs (36 atoms, 224 k-points, spin-polarised): from 43 s (bands at 15 k-points) to 67 s (bands at 198 k-points) on 16 vCPUs (AMD EPYC), summing to 2.8 min.", "Our DFT code, r²SCAN+U single point with density of states (36 atoms, 54 k-points, 432-point k-mesh for the density of states, spin-polarised): 77 s on 16 vCPUs (AMD EPYC).", "Our DFT code, r²SCAN+U+SOC single point with density of states (36 atoms, 54 k-points, 432-point k-mesh for the density of states): 14 min on 32 vCPUs (AMD EPYC).", "Our DFT code, r²SCAN+U+SOC single point with band energies (36 atoms, 54 k-points, bands at 16 k-points): 99 s on 16 vCPUs (AMD EPYC).", "Together these used 13 vCPU-hours."]}}